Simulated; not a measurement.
{"formula": "SrCa3Si2", "space_group": "Pmc2_1", "property": "electric field gradients and quadrupole couplings", "method": {"name": "r²SCAN", "program": "dft", "known_error": "In our tests on 74 crystals, 83 quadrupole couplings of various elements lay typically 10% from the measured ones, and within 25% four times in five, though small ones can be far off."}, "notes": ["The gradients are for atoms at rest. Vzz is the tensor's principal value of largest size. A coupling is the size of eQVzz/h, for the isotope's tabulated quadrupole moment Q (Stone, IAEA, INDC(NDS)-0833, 2021). A site's number counts its element's sites in the structure's order."], "caution": "Some of these results are doubtful; see the notes after them.", "structure": {"cell": {"a": 4.876, "b": 9.045, "c": 7.881}, "sites": [["Sr", "2a", 0, 0.0704, 0], ["Ca", "2a", 0, 0.3294, 0.3695], ["Ca", "2b", 0.5, 0.1801, 0.6691], ["Ca", "2b", 0.5, 0.4265, 0.043], ["Si", "2a", 0, 0.357, 0.7565], ["Si", "2b", 0.5, 0.1485, 0.28]], "relaxed_in": "r²SCAN", "starting_structure": "a calculated one from the Alexandria database"}, "values": {"sites": {"Sr": {"Vzz_1e21_V_per_m2": 3.32, "asymmetry": 0.41, "isotope": "87Sr", "quadrupole_coupling_size_MHz": 24.5, "highest_NQR_line_MHz": 4.03}, "Ca1": {"Vzz_1e21_V_per_m2": 1.13, "asymmetry": 0.14, "Vzz_axis": "along c (towards a neighbouring Si)", "isotope": "43Ca", "quadrupole_coupling_size_MHz": 1.12, "highest_NQR_line_MHz": 0.239}, "Ca2": {"Vzz_1e21_V_per_m2": 1.02, "asymmetry": 0.41, "Vzz_axis": "at 81° to its shortest bond (to Si)", "isotope": "43Ca", "quadrupole_coupling_size_MHz": 1.0, "highest_NQR_line_MHz": 0.212}, "Ca3": {"Vzz_1e21_V_per_m2": 0.79, "asymmetry": 0.92, "Vzz_axis": "along b", "isotope": "43Ca", "quadrupole_coupling_size_MHz": 0.775, "highest_NQR_line_MHz": 0.151}, "Si1": {"Vzz_1e21_V_per_m2": -0.24, "asymmetry": 0.37}, "Si2": {"Vzz_1e21_V_per_m2": -0.91, "asymmetry": 0.7}}}, "ground_state": {"method": "r²SCAN", "program": "dft", "energy_above_hull_meV_per_atom": 6, "magnetic_order": "none"}, "notes_on_the_results": {"notes": ["Where the asymmetry is near 1, Vzz's sign and axis say little.", "The remaining notes are on the crystal's structure and ground state.", "At its size, the gap in r²SCAN is typically 20 to 40% too narrow, by our tests, and can be under half the real one."]}, "run_times": {"this_property": ["r²SCAN single point with electric field gradients (12 atoms, 120 k-points): 22 s on 4 vCPUs (AMD EPYC)."]}}